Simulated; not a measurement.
{"formula": "Ag6NpCl12", "space_group": "R-3", "property": "Bader charges", "method": {"name": "r²SCAN+U (U = 1 eV on Np), with Bader's analysis of the density", "program": "our DFT code", "known_error": "In our tests on over 100 crystals, our DFT code's and VASP's mean charges of an element differed by 0.01 e in the median, and by about 0.3 e at most, in perchlorates, where our DFT code's match a calculation with all the electrons."}, "notes": ["Sites are numbered by element in the order of the structure's list, and are given only where an element's atoms differ by 0.05 e or more.", "A Bader charge is not an oxidation state: in a salt it's usually smaller, and in an alloy it also counts how the atoms share the space.", "Our own script averages the atoms' charges, and gives any maximum of the density on a bond between two like atoms of a non-metal or metalloid to those atoms.", "Electrons between the atoms, as in an electride, count as an atom's unless the density has a maximum there.", "The values leave out spin–orbit coupling.", "The remaining notes are on the crystal's structure and ground state.", "The ground state's moments on neptunium are the spins alone, without the orbital moments that spin–orbit coupling brings. The real moments on neptunium, and their order, may be quite different, or they may vanish.", "r²SCAN+U can choose the wrong magnetic order, or give one to a crystal that really has none."], "caution": "The crystal's structure or ground state is in some doubt; see the notes after the results.", "structure": {"cell": {"a": 11.512, "c": 12.516}, "sites": [["Ag", "18f", 0.0048, 0.2473, 0.6342], ["Np", "3a", 0, 0, 0], ["Cl", "18f", 0.0031, 0.1892, 0.376], ["Cl", "18f", -0.0045, 0.1818, 0.8775]], "relaxed_in": "r²SCAN+U (U = 1 eV on Np)", "starting_structure": "a calculated one from the Alexandria database"}, "values": {"mean_charges_e": {"Ag": 0.73, "Np": 2.35, "Cl": -0.56}, "charges_of_unlike_sites_e": {"Cl1": -0.52, "Cl2": -0.6}, "mean_basin_volumes_Å3": {"Ag": 19.9, "Np": 18.4, "Cl": 28.4}}, "ground_state": {"method": "r²SCAN+U", "program": "our DFT code", "energy_above_hull_meV_per_atom": 22, "magnetic_order": "ferromagnetic", "kind_of_order_is_decided_in_this_method": false}, "notes_on_the_results": {"notes": ["The remaining notes are on the crystal's structure and ground state.", "The magnetic order is undecided, since the lowest states are too close to rank with confidence. The spins lie 7.8 Å or more apart and hardly couple, so they would be paramagnetic at all but the lowest temperatures.", "The ground state's Fermi level lies about 0.3 eV below a gap of about 1.0 eV, with 2 holes between them for every 19 atoms.", "The crystal comes out as a metal with its U, which suits insulators: a U favours moments, and an order of charges or orbitals that would open a gap can be missed."]}, "run_times": {"this_property": ["Our DFT code, r²SCAN+U single point with Bader charges (19 atoms, 196 k-points, spin-polarised): 87 s on 16 vCPUs (Intel Xeon)."]}}